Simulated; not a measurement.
{"material": "amorphous SiO₂/largely crystalline HfO₂ with an oxide layer of 50% Lu and 50% Mg", "family": "dipole layers between amorphous silica and largely crystalline hafnia", "design": {"dopant": "Mg", "codopant": "Lu", "share": 50}, "added_cations_1e14_per_cm2": {"Lu": 3.63, "Mg": 3.63}, "method": "Learned potentials made this structure. NEP89 quenched the two films, and PET-MAD relaxed them, and then, with every mass set to 25 u, melted the middle of the stack at 5000 K, held it at 3200 K for 4.5 ps, cooled it to 1400 K in 9 ps and then to 100 K, and relaxed it. r²SCAN at 500 eV (PAW, Γ point, dipole correction) then relaxed it for up to 12 steps, towards 0.12 eV/Å. Atoms tagged 0 stayed where the potentials put them, and those tagged 2 moved as one body. The undoped stacks' and crystalline oxides' values were calculated beforehand in the DFT code, with the same PAW files. A threshold shift is the vacuum step of a blank, which is the same stack with a layer of HfO₂, less this stack's.", "check_against_measurements": "This method missed its check: for six elements, differences between mean shifts were 0.32 V off, where 0.25 was allowed and predicting no change gives 0.44. That supports a large change's direction, and not its size. The other quantities are unchecked. No measured shift was compared for Lu.", "limits": "There is no silicon channel, gate metal or fixed charge, and the layer was put at the interface by hand. The potentials have no explicit long-range electrostatics. PET-MAD's energies favour large dipoles more than r²SCAN's do, so it probably exaggerates differences between layers. The slab's free faces can set its gap. The melt's height is fixed by an assumed volume for each oxide, which the added thickness mostly repeats.", "note": "This is one small glass. Its step scatters from glass to glass by 0.6 to 1.2 V, depending on the layer, so only the mean of many is a prediction. A state's shares are as the DFT code divides it among the atoms, and another division would give other shares.", "zero_of_the_shifts": "The blank only adds HfO₂ to HfO₂, which should shift nothing, yet its vacuum step lies 0.26 ± 0.05 V from that of the stack with no layer, for an unknown cause. So the zero of these shifts is unsure by about that much, and those from the blank were mostly more negative than the measured ones.", "threshold_shift_of_all_cells_V": {"mean": -0.289, "standard_error": 0.077, "cells": 128, "mean_from_the_stack_with_no_layer": -0.025}, "r2SCAN": {"vacuum_step_hafnia_less_silica_eV": -0.226, "slab_gap_eV": 4.115, "highest_filled_state_shares": {"Si": 0.01, "O": 0.9, "Hf": 0.02, "Mg": 0.0, "Lu": 0.06}, "lowest_empty_state_shares": {"Si": 0.19, "O": 0.7, "Hf": 0.01, "Mg": 0.05, "Lu": 0.04}, "threshold_shift_V": -1.147, "largest_force_left_eV_per_angstrom": 2.312, "dopants": {"Lu": {"effective_coordination_number": 4.73, "oxygen_bond_angstrom": 2.2, "share_of_its_oxygens_on_Si": 0.53, "share_of_its_oxygens_on_Hf": 0.53}, "Mg": {"effective_coordination_number": 3.96, "oxygen_bond_angstrom": 1.991, "share_of_its_oxygens_on_Si": 0.73, "share_of_its_oxygens_on_Hf": 0.33}}, "Si_O_Si_bridges": 40, "oxygens_on_one_Si": 16, "O_O_bonds": 0}, "structure_from_the_learned_potentials": {"cell_angstrom": [10.5, 10.5, 29.0], "elements": "Si Si Si O Si O Si O O O O Si Si Si Si O O Si O Si Si O O Si O Si O O Si O O Si O Si O Si Si O Si Si Si O O O O O O O O Si O O O O Si O O O O O O O O O O O O O O O O O O Hf Hf O O O O O O O O O Hf O O O O O O O O Hf O O O Hf O Hf O O Hf O Hf Hf Hf O O O Hf O O Hf Hf O O Hf O O Hf Hf O O O Hf Hf O O Hf Hf O Hf O O O O Hf Hf O O Hf O O Mg O O Lu O O O Mg Lu O O O Mg Mg Lu O Lu O", "tags": "101111000111011101011101101001101000010001110000010101001001000001010111211112112111222122212111221211221122222222112222112121111211212112121221111111111111111111", "positions_angstrom": [[0.532, 5.011, 13.64], [4.583, 10.281, 6.408], [5.061, 6.779, 15.271], [3.804, 3.348, 14.333], [6.402, 0.178, 12.361], [8.281, 3.852, 10.376], [7.96, 3.932, 8.794], [3.571, 0.845, 5.65], [2.392, 4.998, 7.912], [4.531, 7.927, 11.682], [5.75, 6.621, 10.06], [3.326, 2.644, 15.825], [2.43, 1.911, 6.167], [4.098, 8.743, 13.068], [4.638, 1.986, 10.777], [3.443, 0.885, 10.362], [4.439, 0.126, 8.011], [3.484, 4.088, 12.896], [9.932, 1.533, 7.667], [7.139, 5.166, 13.916], [9.117, 10.114, 11.177], [3.587, 6.363, 15.693], [4.771, 2.489, 9.189], [4.347, 6.475, 11.016], [3.973, 2.95, 11.85], [3.667, 1.329, 8.813], [3.164, 6.294, 9.982], [2.744, 3.464, 5.739], [8.448, 7.494, 6.965], [7.14, 0.887, 13.61], [4.975, 7.981, 14.186], [3.612, 7.319, 6.696], [0.281, 6.548, 13.234], [7.721, 10.218, 6.227], [0.664, 5.128, 6.047], [2.115, 6.365, 8.744], [6.062, 6.389, 8.434], [9.709, 0.283, 12.479], [2.249, 4.91, 6.288], [8.604, 1.15, 8.52], [9.87, 1.815, 6.063], [2.559, 8.936, 13.29], [10.037, 8.928, 10.57], [6.3, 7.314, 16.248], [9.361, 3.34, 5.726], [0.924, 1.578, 5.598], [7.606, 2.42, 8.336], [9.434, 7.773, 8.243], [8.337, 8.736, 5.925], [9.887, 7.512, 9.738], [4.711, 6.505, 7.574], [6.048, 1.356, 11.28], [7.852, 10.403, 7.84], [7.483, 9.581, 11.596], [9.651, 4.77, 6.469], [9.295, 4.494, 8.042], [0.731, 6.613, 9.573], [6.132, 10.405, 5.882], [3.072, 6.178, 5.639], [9.178, 8.852, 14.964], [4.128, 8.732, 6.109], [7.008, 7.414, 7.659], [8.808, 6.131, 6.135], [6.715, 4.896, 8.424], [2.352, 7.602, 7.705], [8.686, 6.813, 10.511], [8.712, 0.802, 5.484], [1.944, 4.484, 12.966], [2.51, 1.845, 7.794], [8.905, 0.787, 10.068], [4.988, 10.1, 12.811], [0.476, 4.737, 15.265], [8.779, 1.725, 23.443], [3.32, 6.826, 19.442], [8.705, 0.142, 19.373], [8.307, 5.45, 15.026], [4.661, 6.893, 18.021], [8.749, 3.476, 21.489], [10.113, 3.126, 17.57], [1.64, 10.173, 18.35], [1.094, 8.711, 23.516], [4.721, 1.849, 16.051], [3.041, 3.792, 16.933], [1.165, 7.923, 15.921], [4.903, 5.213, 21.973], [8.782, 8.718, 23.452], [8.746, 10.465, 21.497], [8.009, 4.608, 17.576], [6.023, 3.467, 21.676], [3.533, 1.718, 23.455], [8.752, 6.976, 21.487], [4.726, 1.652, 19.744], [0.779, 6.97, 21.687], [3.64, 3.54, 19.089], [7.363, 2.288, 16.233], [7.044, 7.343, 18.793], [3.534, 8.709, 23.443], [7.493, 6.967, 23.069], [7.634, 1.923, 18.935], [10.159, 5.222, 21.974], [6.879, 9.992, 19.108], [10.036, 5.203, 19.83], [7.487, 3.471, 23.069], [3.5, 6.947, 21.495], [8.846, 6.803, 19.392], [3.368, 0.112, 19.374], [10.159, 8.716, 21.986], [3.493, 10.47, 21.498], [3.494, 3.458, 21.489], [3.532, 5.204, 23.449], [10.159, 1.719, 21.981], [1.092, 1.72, 23.511], [1.089, 5.219, 23.507], [7.49, 10.469, 23.077], [5.812, 8.746, 17.916], [9.742, 0.091, 17.463], [0.771, 3.469, 21.69], [2.244, 10.465, 23.086], [6.343, 8.714, 23.501], [0.772, 10.466, 21.703], [8.828, 3.575, 19.298], [6.212, 5.408, 18.39], [6.338, 5.218, 23.498], [5.711, 5.416, 14.625], [8.779, 5.226, 23.44], [8.976, 3.671, 15.983], [6.034, 1.418, 17.731], [7.366, 6.086, 12.627], [7.466, 5.09, 19.889], [2.242, 6.961, 23.08], [0.422, 8.649, 17.582], [9.459, 7.234, 17.5], [4.902, 1.718, 21.979], [9.735, 8.743, 19.709], [6.34, 1.724, 23.502], [10.017, 1.721, 19.828], [6.733, 10.173, 16.625], [4.91, 8.713, 21.976], [0.896, 1.524, 17.691], [6.018, 10.468, 21.692], [4.332, 8.75, 19.806], [2.243, 3.465, 23.078], [6.025, 6.963, 21.678], [2.383, 5.099, 18.912], [8.858, 5.232, 11.563], [4.732, 5.212, 19.903], [9.493, 2.087, 14.792], [1.931, 5.754, 16.744], [9.912, 4.148, 12.807], [4.504, 10.373, 17.796], [5.418, 3.533, 18.058], [8.334, 7.286, 15.859], [0.604, 8.434, 13.998], [1.726, 7.454, 18.444], [2.293, 1.994, 19.027], [7.192, 3.571, 13.592], [6.051, 2.393, 14.716], [7.072, 7.528, 11.394], [8.41, 0.251, 15.503], [1.999, 1.693, 16.005], [8.881, 2.306, 12.82], [4.281, 5.384, 12.217]]}, "structure_after_r2SCAN": {"cell_angstrom": [10.5, 10.5, 29.0], "elements": "Si Si Si O Si O Si O O O O Si Si Si Si O O Si O Si Si O O Si O Si O O Si O O Si O Si O Si Si O Si Si Si O O O O O O O O Si O O O O Si O O O O O O O O O O O O O O O O O O Hf Hf O O O O O O O O O Hf O O O O O O O O Hf O O O Hf O Hf O O Hf O Hf Hf Hf O O O Hf O O Hf Hf O O Hf O O Hf Hf O O O Hf Hf O O Hf Hf O Hf O O O O Hf Hf O O Hf O O Mg O O Lu O O O Mg Lu O O O Mg Mg Lu O Lu O", "tags": "101111000111011101011101101001101000010001110000010101001001000001010111211112112111222122212111221211221122222222112222112121111211212112121221111111111111111111", "positions_angstrom": [[0.753, 5.38, 13.304], [4.583, 10.281, 6.408], [5.152, 7.184, 15.253], [3.816, 3.842, 14.255], [6.628, 0.314, 12.333], [8.299, 3.858, 10.383], [7.96, 3.932, 8.794], [3.571, 0.845, 5.65], [2.392, 4.998, 7.912], [4.719, 8.172, 11.439], [5.825, 6.66, 10.018], [3.673, 2.947, 15.629], [2.43, 1.911, 6.167], [4.226, 8.943, 12.852], [4.651, 2.015, 10.776], [3.415, 0.953, 10.376], [4.439, 0.126, 8.011], [3.582, 4.305, 12.733], [9.932, 1.533, 7.667], [7.274, 5.565, 13.97], [9.302, 10.187, 11.145], [3.86, 6.66, 16.047], [4.771, 2.489, 9.189], [4.426, 6.649, 10.94], [4.148, 3.057, 11.86], [3.667, 1.329, 8.813], [3.199, 6.426, 9.956], [2.744, 3.464, 5.739], [8.448, 7.494, 6.965], [7.474, 1.217, 13.376], [4.542, 7.785, 13.864], [3.612, 7.319, 6.696], [0.667, 6.935, 12.99], [7.721, 10.218, 6.227], [0.664, 5.128, 6.047], [2.115, 6.365, 8.744], [6.062, 6.389, 8.434], [10.017, 0.399, 12.37], [2.249, 4.91, 6.288], [8.604, 1.15, 8.52], [9.87, 1.815, 6.063], [2.785, 9.402, 12.776], [10.149, 8.964, 10.51], [6.324, 8.235, 15.696], [9.361, 3.34, 5.726], [0.924, 1.578, 5.598], [7.606, 2.42, 8.336], [9.434, 7.773, 8.243], [8.337, 8.736, 5.925], [9.9, 7.521, 9.741], [4.711, 6.505, 7.574], [6.053, 1.325, 11.2], [7.852, 10.403, 7.84], [7.699, 9.728, 11.57], [9.651, 4.77, 6.469], [9.295, 4.494, 8.042], [0.718, 6.582, 9.549], [6.132, 10.405, 5.882], [3.072, 6.178, 5.639], [9.535, 9.172, 14.77], [4.128, 8.732, 6.109], [7.008, 7.414, 7.659], [8.808, 6.131, 6.135], [6.715, 4.896, 8.424], [2.352, 7.602, 7.705], [8.633, 6.922, 10.487], [8.712, 0.802, 5.484], [2.048, 4.687, 12.558], [2.51, 1.845, 7.794], [9.029, 0.867, 10.05], [5.405, 10.066, 12.999], [0.792, 5.056, 14.928], [9.518, 2.096, 23.082], [4.041, 7.191, 19.084], [9.25, 0.363, 19.018], [8.581, 5.804, 14.928], [5.589, 7.232, 17.866], [9.488, 3.847, 21.128], [10.762, 3.5, 17.227], [2.349, 10.545, 18.1], [1.833, 9.082, 23.156], [5.147, 2.263, 15.71], [3.33, 3.929, 16.883], [1.792, 8.916, 15.445], [5.642, 5.584, 21.612], [9.522, 9.089, 23.092], [9.485, 10.836, 21.136], [8.588, 4.683, 17.34], [6.762, 3.838, 21.316], [4.272, 2.089, 23.094], [9.491, 7.347, 21.126], [5.422, 2.049, 19.408], [1.518, 7.341, 21.326], [4.22, 3.888, 18.879], [7.865, 2.632, 15.901], [8.064, 7.442, 17.632], [4.274, 9.08, 23.082], [8.232, 7.338, 22.708], [8.183, 2.137, 18.735], [10.898, 5.593, 21.613], [7.752, 9.585, 19.138], [10.715, 5.527, 19.427], [8.226, 3.842, 22.708], [4.239, 7.318, 21.134], [9.589, 7.177, 18.962], [4.05, 0.472, 19.068], [10.898, 9.088, 21.625], [4.232, 10.841, 21.137], [4.233, 3.829, 21.128], [4.272, 5.576, 23.088], [10.899, 2.09, 21.62], [1.831, 2.091, 23.15], [1.829, 5.59, 23.146], [8.23, 10.84, 22.716], [6.517, 9.093, 17.691], [10.44, 0.467, 17.18], [1.51, 3.84, 21.33], [2.983, 10.836, 22.725], [7.083, 9.086, 23.14], [1.511, 10.838, 21.342], [9.507, 3.859, 18.985], [6.91, 5.671, 18.107], [7.077, 5.589, 23.137], [5.964, 5.747, 14.892], [9.519, 5.597, 23.079], [9.54, 4.028, 15.666], [6.584, 1.928, 17.411], [7.316, 6.505, 12.677], [8.18, 5.584, 19.586], [2.982, 7.332, 22.719], [1.193, 9.074, 17.223], [10.587, 7.292, 17.152], [5.641, 2.09, 21.618], [10.5, 9.076, 19.326], [7.079, 2.095, 23.141], [10.663, 2.051, 19.461], [7.613, 10.627, 16.75], [5.65, 9.084, 21.615], [1.549, 1.894, 17.538], [6.757, 10.839, 21.331], [5.022, 9.116, 19.442], [2.982, 3.836, 22.717], [6.764, 7.334, 21.317], [2.984, 5.462, 18.834], [8.529, 5.367, 11.578], [5.416, 5.522, 19.585], [9.914, 2.439, 14.392], [2.108, 5.892, 16.832], [10.015, 4.575, 12.574], [5.258, 10.794, 17.512], [5.925, 3.924, 17.688], [8.782, 7.643, 15.709], [0.894, 8.921, 13.612], [2.524, 7.86, 18.062], [2.928, 2.29, 18.951], [7.431, 4.032, 13.376], [6.538, 2.685, 14.454], [7.03, 7.799, 11.328], [9.04, 0.611, 15.335], [2.443, 1.889, 15.745], [9.15, 2.599, 12.482], [4.451, 5.56, 12.118]]}, "run_times": ["melt and quench of 2 cells with the learned potential PET-MAD, 64 runs (162 atoms): 2,270 to 4,951 s each on 4 vCPUs (AMD EPYC, Intel Xeon).", "r²SCAN relaxation, 128 runs (162 atoms): 87 to 965 s each on 16 vCPUs (AMD EPYC, Intel Xeon).", "HSE06 single point, 4 runs (162 atoms): 624 to 1,263 s each on 16 vCPUs (AMD EPYC, Intel Xeon)."]}